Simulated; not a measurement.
{"formula": "Hf2PdGa", "space_group": "Amm2", "property": "relaxed structure and formation energy", "method": {"name": "r²SCAN", "program": "dft", "known_error": "On alloys and other crystals with few anions or none in our tests, it missed measured formation enthalpies by 0.05 eV per atom and volumes by 1.5% on average. Its competing phases and elements may have used any of our builds. Put on one zero, their energies agreed within 0.13 meV per atom in nine of ten, but about one magnetic run in fifty ended in another state."}, "notes": ["A learned potential took the relaxation's first steps, and DFT finished it. No distortion of lower symmetry was looked for, except any that an order of spins or orbitals brings, so the crystal may be unstable against one.", "The values with spin–orbit coupling rest on a further run, with no atom moved. All the others leave it out.", "The hull is built from a list of measured and predicted phases of these elements, in the same method. Most of those were relaxed by a learned potential and then loosely by DFT, which in a few left the potential's cell as it was.", "In our tests the cohesive energies of 22 transition metals missed by 0.4 eV per atom on average, and a compound carries its elements' errors in proportion.", "The states at the Fermi level are averaged over about 0.1 eV.", "A label such as Hf1 counts that element's sites, in the structure's order.", "The formation energy is relative to hcp Hf, fcc Pd (ferromagnetic in r²SCAN, unlike the real metal; the moments lower that metal by about 10 meV per Pd atom) and α-Ga.", "Our list of phases has no other structure of this formula, so none was compared."], "structure": {"cell": {"a": 4.204, "b": 3.351, "c": 10.478}, "sites": [["Hf", "2a", 0, 0, 0], ["Hf", "2b", 0.5, 0, 0.3086], ["Pd", "2a", 0, 0, 0.7292], ["Ga", "2b", 0.5, 0, 0.5757]], "relaxed_in": "r²SCAN", "before_relaxation": {"source": "a calculated one from the Alexandria database", "space_group": "Amm2", "cell": {"a": 4.243, "b": 3.312, "c": 10.638}, "sites": [["Hf", "2a", 0, 0, 0], ["Hf", "2b", 0.5, 0, 0.3145], ["Pd", "2a", 0, 0, 0.7305], ["Ga", "2b", 0.5, 0, 0.5799]]}}, "values": {"formation_energy_eV_per_atom": -0.591, "energy_above_hull_meV_per_atom": 54, "cohesive_energy_eV_per_atom": 5.51, "band_gap_eV": 0.0, "states_at_fermi_level_per_eV_per_atom": 0.79, "unenhanced_sommerfeld_coefficient_mJ_per_K2_per_mol_of_atoms": 1.85, "density_g_per_cm3": 11.99, "volume_Å3_per_atom": 18.45, "magnetic_order": "none", "formation_energy_with_spin_orbit_eV_per_atom": -0.592, "band_gap_with_spin_orbit_eV": 0.0, "states_at_fermi_level_with_spin_orbit_per_eV_per_atom": 0.79, "dimensions_of_bonding": 3, "is_polar": true, "nearest_neighbours_Å": {"Pd–Ga": 2.65, "Hf–Ga": 2.8}, "neighbours": {"Hf1": "4 Ga at 2.80 Å, 3 Pd (1 at 2.84 and 2 at 2.93 Å) and 6 Hf at 3.35 Å", "Hf2": "3 Ga (1 at 2.80 and 2 at 2.96 Å), 4 Pd at 2.81 Å and 6 Hf at 3.35 Å", "Pd": "2 Ga at 2.65 Å, 7 Hf (4 at 2.81, 1 at 2.84 and 2 at 2.93 Å) and 2 Pd at 3.35 Å", "Ga": "2 Pd at 2.65 Å and 7 Hf (5 at 2.80 and 2 at 2.96 Å)"}, "shortest_distances_of_other_pairs_Å": {"Ga–Ga": 3.35}, "lowest_mixture_of_other_formulas": [{"formula": "Hf5Ga3", "space_group": "P6_3/mcm", "share_of_atoms": 0.4, "formation_energy_eV_per_atom": -0.513, "structure_is_from": "the Materials Project"}, {"formula": "Hf3Pd5", "space_group": "P4/mmm", "share_of_atoms": 0.4, "formation_energy_eV_per_atom": -0.797, "structure_is_by_analogy": true}, {"formula": "HfGa", "space_group": "I4_1/amd", "share_of_atoms": 0.2, "formation_energy_eV_per_atom": -0.604, "structure_is_by_analogy": true}], "energy_above_that_mixture_meV_per_atom": 54}, "notes_on_the_results": {"notes": ["The HfGa in the mixture lies 29 meV per atom below a measured form, which is in space group Pbcm (COD 1522450).", "No lower state came from starting with parallel or opposed spins."]}, "run_times": {"relaxation_and_ground_state": ["The learned potential PET-MAD, first guess at the structure, which DFT may not use (4 atoms): 13 s on 4 vCPUs (AMD EPYC).", "r²SCAN single point, 10 runs: from 9 s (4 atoms, 480 k-points, light settings) to 47 s (8 atoms, 240 k-points, spin-polarised, light settings) on 4 vCPUs (AMD EPYC), summing to 4.3 min.", "r²SCAN single point (8 atoms, 270 k-points, spin-polarised, light settings): 30 s on 16 vCPUs (AMD EPYC).", "r²SCAN relaxation (4 atoms, 540 k-points, 6 steps): 24 s on 4 vCPUs (AMD EPYC).", "r²SCAN relaxation (4 atoms, 3,000 k-points, 4 steps): 23 s on 16 vCPUs (AMD EPYC).", "r²SCAN single point with band energies (4 atoms, 576 k-points, bands at 490 k-points): 41 s on 4 vCPUs (AMD EPYC).", "r²SCAN single point with density of states (4 atoms, 1,944 k-points): 40 s on 4 vCPUs (AMD EPYC).", "r²SCAN+SOC single point with density of states (4 atoms, 1,944 k-points): 22 s on 16 vCPUs (AMD EPYC).", "Together these used 45 vCPU-minutes."]}}